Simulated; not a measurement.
{"material": "amorphous SiO₂/largely crystalline HfO₂ with an oxide layer of 50% Ta and 50% Y, at 3.6×10¹⁴ cations/cm²", "family": "thinner and thicker dipole layers between amorphous silica and largely crystalline hafnia", "design": {"dopant": "Y", "codopant": "Ta", "share": 50, "cations": 4}, "added_cations_1e14_per_cm2": {"Ta": 1.81, "Y": 1.81}, "method": "Learned potentials made this structure. NEP89 quenched the two films, and PET-MAD relaxed them, and then, with every mass set to 25 u, melted the middle of the stack at 5000 K, held it at 3200 K for 4.5 ps, cooled it to 1400 K in 9 ps and then to 100 K, and relaxed it. r²SCAN at 500 eV (PAW, Γ point, dipole correction) then relaxed it for up to 12 steps, towards 0.12 eV/Å. Atoms tagged 0 stayed where the potentials put them, and those tagged 2 moved as one body. The undoped stacks' and crystalline oxides' values were calculated beforehand in the DFT code, with the same PAW files. A threshold shift is the vacuum step of a blank, which is the same stack with a layer of HfO₂, less this stack's. The blank's layer has as many cations as this one. What HSE06 adds to the blank is taken from a blank with eight. No cell was tested for whether bonds still join the silica to the hafnia.", "check_against_measurements": "At this dose the method failed its check. With La, Al and Y, mean shifts from the blank were 0.165 V off, where predicting no shift gives 0.166, though the three came out in the measured order. From the stack with no layer, which wasn't the check's zero, they were 0.05 V off. The measured values were interpolated or scaled from other doses, and the other elements and quantities are unchecked at this one. Measured with Ta alone, in other stacks: about +0.1 V from a cap of unknown dose (Sato et al., VLSI Symposium 2008). Measured with Y alone, in other stacks: −0.14 V for 0.1 nm of its oxide, and −0.22 V for 0.7 nm (Zheng et al., IEEE Transactions on Electron Devices, 2022).", "limits": "There is no silicon channel, gate metal or fixed charge, and the layer was put at the interface by hand. The potentials have no explicit long-range electrostatics. PET-MAD's energies favour large dipoles more than r²SCAN's do, so it probably exaggerates differences between layers. The slab's free faces can set its gap. The melt's height is fixed by an assumed volume for each oxide, which the added thickness mostly repeats.", "note": "This is one small glass. Its step scatters from glass to glass by 0.6 to 1.2 V, depending on the layer, so only the mean of many is a prediction. A state's shares are as the DFT code divides it among the atoms, and another division would give other shares.", "zero_of_the_shifts": "The blank only adds HfO₂ to HfO₂, which should shift nothing, yet its vacuum step lies 0.21 ± 0.05 V from that of the stack with no layer, for an unknown cause. So the zero of these shifts is unsure by about that much, and those from the blank were mostly more negative than the measured ones. This layer's mean shift is negative from the blank and positive from the stack with no layer, so the calculation doesn't show which way it moves a threshold.", "threshold_shift_of_all_cells_V": {"mean": -0.13, "standard_error": 0.082, "cells": 127, "mean_from_the_stack_with_no_layer": 0.084}, "r2SCAN": {"vacuum_step_hafnia_less_silica_eV": -1.718, "slab_gap_eV": 4.03, "highest_filled_state_shares": {"Si": 0.0, "O": 0.94, "Hf": 0.05, "Ta": 0.01, "Y": 0.0}, "lowest_empty_state_shares": {"Si": 0.0, "O": 0.4, "Hf": 0.6, "Ta": 0.0, "Y": 0.0}, "threshold_shift_V": 0.16, "largest_force_left_eV_per_angstrom": 0.092, "dopants": {"Ta": {"effective_coordination_number": 4.62, "oxygen_bond_angstrom": 1.916, "share_of_its_oxygens_on_Si": 0.3, "share_of_its_oxygens_on_Hf": 0.6}, "Y": {"effective_coordination_number": 5.13, "oxygen_bond_angstrom": 2.28, "share_of_its_oxygens_on_Si": 0.27, "share_of_its_oxygens_on_Hf": 0.73}}, "Si_O_Si_bridges": 44, "oxygens_on_one_Si": 8, "O_O_bonds": 0}, "structure_from_the_learned_potentials": {"cell_angstrom": [10.5, 10.5, 28.0], "elements": "Si O Si O Si O Si Si O O O Si O Si O O O Si O O O O Si O Si O O O O Si O O O O O O Si Si Si Si Si O O O O O Si O O O O O O O O O Si O O O Si Si O O O Si O Si O O Si Si O O Hf Hf O O Hf O Hf O O O O Hf Hf O Hf O Hf O O Hf O O O O O Hf O Hf O O O O Hf O O O O Hf O O Hf O O Hf Hf O O Hf O Hf Hf O Hf O O O Hf O O O Hf O O O O O O Hf Hf O O O O O O O O O Ta Y Ta Y", "tags": "010100001111110111111101100110010010111010000111100000100001010011010010121221122121122112221112211121211111221211112211122212121221221222121222111111111111", "positions_angstrom": [[3.743, 9.258, 7.271], [4.691, 4.272, 10.688], [0.996, 9.025, 6.43], [3.772, 1.774, 10.858], [5.669, 6.847, 7.438], [3.729, 0.395, 7.485], [1.188, 6.043, 6.11], [9.689, 3.949, 5.879], [0.719, 8.909, 10.508], [10.49, 10.15, 12.726], [7.286, 5.166, 17.685], [8.721, 1.354, 9.374], [1.865, 6.965, 10.046], [1.438, 3.977, 10.778], [6.398, 7.084, 8.863], [8.224, 6.874, 13.634], [6.035, 9.123, 13.097], [3.678, 6.606, 13.799], [0.135, 4.459, 9.911], [9.241, 0.216, 10.418], [4.901, 5.861, 12.894], [1.489, 2.793, 11.888], [3.985, 4.706, 6.232], [8.968, 4.844, 11.998], [2.43, 1.443, 11.741], [5.349, 4.508, 5.306], [6.988, 3.467, 7.14], [8.496, 2.637, 10.408], [0.071, 0.926, 15.121], [10.188, 5.199, 8.545], [9.614, 4.097, 7.506], [2.884, 0.611, 13.023], [8.946, 6.193, 8.829], [3.477, 3.138, 6.47], [1.852, 5.162, 11.774], [4.702, 2.614, 8.552], [5.176, 4.392, 12.221], [8.979, 6.472, 12.227], [3.955, 3.062, 9.9], [4.295, 1.884, 7.168], [7.886, 3.946, 11.16], [2.595, 9.152, 6.122], [4.532, 5.652, 7.482], [8.241, 4.316, 5.174], [0.747, 9.041, 8.041], [2.474, 3.634, 9.567], [1.549, 6.732, 11.652], [8.038, 7.143, 11.054], [0.008, 6.979, 12.16], [8.18, 1.117, 6.136], [0.695, 7.567, 5.763], [9.844, 1.242, 8.145], [0.072, 10.287, 5.942], [0.232, 5.026, 5.293], [1.41, 0.693, 10.718], [2.716, 5.594, 5.707], [6.854, 4.629, 5.988], [5.634, 1.477, 6.355], [7.288, 1.22, 8.546], [6.704, 3.786, 12.289], [9.772, 1.103, 6.494], [0.15, 10.28, 11.122], [5.046, 8.304, 6.935], [3.22, 8.6, 8.664], [7.183, 4.861, 10.028], [7.599, 6.381, 9.683], [6.85, 6.189, 6.498], [1.669, 8.404, 9.271], [0.929, 5.877, 7.722], [10.278, 2.436, 5.695], [10.285, 10.039, 14.335], [7.044, 1.832, 7.05], [6.688, 0.23, 17.996], [3.0, 3.082, 20.814], [5.191, 1.298, 17.376], [1.751, 6.574, 22.4], [5.854, 4.828, 22.824], [0.656, 8.871, 15.097], [2.847, 10.039, 18.737], [0.605, 4.824, 22.826], [1.752, 3.076, 22.4], [4.083, 1.313, 19.104], [8.25, 3.075, 20.814], [6.255, 2.889, 18.159], [6.119, 9.597, 15.652], [9.663, 8.324, 21.296], [7.002, 3.076, 22.4], [7.021, 8.146, 18.385], [2.474, 3.133, 18.69], [0.607, 8.324, 22.82], [4.414, 8.328, 21.296], [5.529, 10.078, 21.01], [1.776, 4.923, 19.042], [5.336, 4.686, 17.492], [5.613, 4.305, 15.516], [0.607, 1.326, 22.823], [8.248, 6.579, 20.813], [9.214, 1.383, 19.067], [2.208, 3.025, 14.968], [5.433, 8.299, 17.131], [3.048, 4.83, 22.772], [8.391, 6.607, 18.68], [0.277, 6.572, 21.01], [6.689, 7.176, 15.746], [1.561, 6.443, 16.855], [4.263, 4.816, 19.207], [8.337, 9.942, 18.69], [9.514, 8.252, 19.194], [0.279, 3.076, 21.01], [2.998, 10.075, 20.812], [4.757, 1.522, 15.334], [9.664, 4.824, 21.297], [1.575, 1.116, 18.338], [4.41, 6.527, 17.292], [10.43, 1.521, 16.999], [4.178, 8.352, 19.135], [8.299, 1.33, 22.772], [1.75, 10.074, 22.397], [0.308, 8.113, 16.89], [1.668, 8.438, 18.401], [8.707, 9.586, 14.481], [9.664, 1.327, 21.296], [5.856, 1.326, 22.825], [7.0, 6.577, 22.399], [8.19, 3.209, 18.615], [3.049, 8.326, 22.77], [2.804, 6.562, 18.631], [3.048, 1.328, 22.765], [9.302, 4.821, 19.209], [8.296, 4.827, 22.768], [4.414, 4.828, 21.297], [9.264, 6.852, 16.874], [8.299, 8.327, 22.772], [8.248, 10.078, 20.814], [1.284, 4.708, 15.728], [5.528, 3.077, 21.011], [2.999, 6.577, 20.813], [5.857, 8.329, 22.823], [3.826, 3.221, 17.128], [0.275, 10.075, 21.01], [9.769, 9.985, 17.278], [4.416, 1.326, 21.294], [7.002, 10.077, 22.401], [5.528, 6.578, 21.009], [4.337, 3.309, 13.083], [10.091, 4.95, 14.939], [3.056, 5.359, 14.681], [2.627, 7.329, 12.721], [4.107, 7.851, 14.736], [0.996, 3.303, 17.216], [8.876, 2.786, 16.84], [4.027, 9.99, 17.086], [4.023, 3.249, 14.911], [4.279, 9.982, 14.214], [7.152, 8.537, 14.4], [8.08, 5.395, 15.448]]}, "structure_after_r2SCAN": {"cell_angstrom": [10.5, 10.5, 28.0], "elements": "Si O Si O Si O Si Si O O O Si O Si O O O Si O O O O Si O Si O O O O Si O O O O O O Si Si Si Si Si O O O O O Si O O O O O O O O O Si O O O Si Si O O O Si O Si O O Si Si O O Hf Hf O O Hf O Hf O O O O Hf Hf O Hf O Hf O O Hf O O O O O Hf O Hf O O O O Hf O O O O Hf O O Hf O O Hf Hf O O Hf O Hf Hf O Hf O O O Hf O O O Hf O O O O O O Hf Hf O O O O O O O O O Ta Y Ta Y", "tags": "010100001111110111111101100110010010111010000111100000100001010011010010121221122121122112221112211121211111221211112211122212121221221222121222111111111111", "positions_angstrom": [[3.743, 9.258, 7.271], [4.689, 4.251, 10.639], [0.996, 9.025, 6.43], [3.663, 1.73, 10.732], [5.669, 6.847, 7.438], [3.729, 0.395, 7.485], [1.188, 6.043, 6.11], [9.689, 3.949, 5.879], [0.759, 8.861, 10.514], [10.383, 10.078, 12.618], [6.925, 4.921, 17.452], [8.706, 1.32, 9.36], [1.869, 6.925, 10.015], [1.412, 3.98, 10.739], [6.398, 7.084, 8.863], [8.129, 6.75, 13.565], [5.735, 8.831, 12.904], [3.527, 6.455, 13.789], [0.102, 4.452, 9.904], [9.144, 0.089, 10.326], [4.79, 5.778, 12.904], [1.43, 2.763, 11.797], [3.985, 4.706, 6.232], [8.952, 4.789, 11.937], [2.312, 1.394, 11.586], [5.349, 4.508, 5.306], [6.988, 3.467, 7.14], [8.482, 2.568, 10.438], [-0.177, 0.737, 14.991], [10.188, 5.199, 8.545], [9.614, 4.097, 7.506], [2.738, 0.508, 12.837], [8.946, 6.193, 8.829], [3.477, 3.138, 6.47], [1.824, 5.146, 11.758], [4.702, 2.614, 8.552], [5.112, 4.341, 12.188], [8.944, 6.403, 12.191], [3.912, 3.066, 9.86], [4.295, 1.884, 7.168], [7.853, 3.899, 11.131], [2.595, 9.152, 6.122], [4.532, 5.652, 7.482], [8.241, 4.316, 5.174], [0.747, 9.041, 8.041], [2.453, 3.681, 9.522], [1.509, 6.718, 11.614], [7.999, 7.096, 11.039], [-0.034, 6.934, 12.13], [8.18, 1.117, 6.136], [0.695, 7.567, 5.763], [9.844, 1.242, 8.145], [0.072, 10.287, 5.942], [0.232, 5.026, 5.293], [1.241, 0.709, 10.568], [2.716, 5.594, 5.707], [6.854, 4.629, 5.988], [5.634, 1.477, 6.355], [7.288, 1.22, 8.546], [6.669, 3.81, 12.288], [9.772, 1.103, 6.494], [0.062, 10.217, 11.031], [5.046, 8.304, 6.935], [3.22, 8.6, 8.664], [7.183, 4.807, 9.973], [7.585, 6.343, 9.661], [6.85, 6.189, 6.498], [1.677, 8.374, 9.251], [0.929, 5.877, 7.722], [10.278, 2.436, 5.695], [10.022, 9.878, 14.178], [7.044, 1.832, 7.05], [6.357, 0.048, 17.793], [2.62, 2.822, 20.552], [4.864, 1.054, 17.133], [1.371, 6.314, 22.138], [5.474, 4.569, 22.562], [0.317, 8.651, 14.922], [2.516, 9.794, 18.473], [0.224, 4.565, 22.565], [1.371, 2.817, 22.138], [3.738, 1.062, 18.847], [7.869, 2.816, 20.552], [5.884, 2.655, 17.931], [5.893, 9.415, 15.441], [9.283, 8.065, 21.034], [6.621, 2.817, 22.139], [6.675, 7.918, 18.074], [2.146, 2.91, 18.441], [0.226, 8.065, 22.559], [4.033, 8.069, 21.034], [5.148, 9.818, 20.749], [1.4, 4.68, 18.78], [4.989, 4.433, 17.258], [5.332, 4.088, 15.305], [0.226, 1.067, 22.561], [7.868, 6.32, 20.552], [8.869, 1.14, 18.817], [1.921, 2.856, 14.634], [5.049, 8.029, 16.783], [2.667, 4.57, 22.51], [8.014, 6.367, 18.417], [-0.103, 6.313, 20.749], [6.4, 6.956, 15.473], [1.216, 6.216, 16.616], [3.861, 4.51, 18.953], [7.964, 9.673, 18.432], [9.173, 7.984, 18.926], [-0.101, 2.817, 20.748], [2.617, 9.816, 20.551], [4.485, 1.294, 15.091], [9.284, 4.565, 21.035], [1.229, 0.879, 18.137], [4.073, 6.252, 17.097], [10.08, 1.3, 16.85], [3.817, 8.117, 18.875], [7.918, 1.07, 22.51], [1.37, 9.815, 22.136], [-0.066, 7.872, 16.699], [1.316, 8.206, 18.17], [8.426, 9.496, 14.179], [9.284, 1.067, 21.034], [5.475, 1.067, 22.564], [6.619, 6.318, 22.137], [7.816, 2.97, 18.372], [2.668, 8.067, 22.509], [2.433, 6.319, 18.374], [2.668, 1.069, 22.504], [8.928, 4.571, 18.959], [7.915, 4.568, 22.507], [4.033, 4.568, 21.035], [8.918, 6.582, 16.634], [7.919, 8.068, 22.51], [7.868, 9.818, 20.553], [0.973, 4.475, 15.485], [5.147, 2.817, 20.75], [2.618, 6.317, 20.552], [5.476, 8.07, 22.561], [3.479, 2.989, 16.843], [-0.105, 9.816, 20.748], [9.384, 9.737, 17.028], [4.036, 1.067, 21.033], [6.622, 9.817, 22.139], [5.147, 6.319, 20.747], [4.234, 3.195, 12.908], [9.786, 4.69, 14.709], [2.836, 5.182, 14.552], [2.572, 7.315, 12.712], [3.902, 7.67, 14.815], [0.691, 3.056, 16.939], [8.535, 2.58, 16.612], [3.696, 9.762, 16.802], [3.736, 3.023, 14.691], [4.037, 9.779, 14.009], [6.919, 8.358, 14.192], [7.76, 5.128, 15.21]]}, "run_times": ["melt and quench of 2 cells with the learned potential PET-MAD, 64 runs (156 atoms): 2,221 to 5,518 s each on 4 vCPUs (AMD EPYC, Intel Xeon).", "r²SCAN relaxation, 127 runs (156 atoms): 96 to 543 s each on 16 vCPUs (AMD EPYC, Intel Xeon).", "HSE06 single point, 4 runs (156 atoms): 345 to 803 s each on 16 vCPUs (AMD EPYC, Intel Xeon)."]}